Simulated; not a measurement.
{"formula": "C5H6O4S3", "space_group": "C2/c", "property": "Bader charges", "method": {"name": "r²SCAN+rVV10, with Bader's analysis of the density", "program": "our DFT code", "known_error": "In our tests on over 100 crystals, our DFT code's and VASP's mean charges of an element differed by 0.01 e in the median, and by about 0.3 e at most, in perchlorates, where our DFT code's match a calculation with all the electrons."}, "notes": ["Sites are numbered by element in the order of the structure's list, and are given only where an element's atoms differ by 0.05 e or more.", "A Bader charge is not an oxidation state: in a salt it's usually smaller, and in an alloy it also counts how the atoms share the space.", "Our own script averages the atoms' charges, and gives any maximum of the density on a bond between two like atoms of a non-metal or metalloid to those atoms.", "The remaining notes are on the crystal's structure and ground state.", "In a crystal of molecules, the gap in r²SCAN+rVV10 was typically 35 to 45% narrower than by G₀W₀ in our tests."], "values": {"mean_charges_e": {"C": 0.49, "H": 0.3, "O": -1.25, "S": 0.24}, "charges_of_unlike_sites_e": {"C1": -0.69, "C2": -0.13, "C3": 1.7, "H1": 0.12, "H2": 0.13, "H3": 0.67, "S1": 0.2, "S2": 0.26}, "mean_basin_volumes_Å3": {"C": 7.5, "H": 4.2, "O": 16.5, "S": 24.4}}, "structure": {"cell": {"a": 18.458, "b": 5.921, "c": 7.39, "beta": 92.58}, "sites": [["C", "4e", 0, 0.1848, 0.25], ["C", "8f", 0.1355, 0.2205, 0.119], ["C", "8f", 0.1697, 0.3496, 0.2772], ["H", "8f", 0.1105, 0.3352, 0.0188], ["H", "8f", 0.1778, 0.1236, 0.0546], ["H", "8f", 0.1919, 0.406, 0.6109], ["O", "8f", 0.1715, 0.2764, 0.4323], ["O", "8f", 0.2014, 0.4589, 0.7404], ["S", "4e", 0, 0.4619, 0.25], ["S", "8f", 0.0708, 0.0136, 0.1831]], "relaxed_in": "r²SCAN+rVV10", "starting_structure": "a measured one from the Crystallography Open Database"}, "ground_state": {"method": "r²SCAN+rVV10", "program": "our DFT code", "energy_above_hull_meV_per_atom": 157, "magnetic_order": "none"}, "notes_on_the_results": {"notes": ["The remaining notes are on the crystal's structure and ground state.", "Its volume ends 5% smaller than in the measured structure from which it began. The calculation leaves out thermal and zero-point expansion."]}, "run_times": {"this_property": ["Our DFT code, r²SCAN+rVV10 single point with Bader charges (36 atoms, 120 k-points): 16 s on 16 vCPUs (AMD EPYC)."]}}